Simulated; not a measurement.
{"formula": "Fe2AlB2", "space_group": "Cmmm", "property": "barrier to an atom's migration", "of": {"atom": "B", "mechanism": "vacancy", "path": "the easiest"}, "method": {"name": "r²SCAN in a supercell, on paths from nudged elastic bands in the learned potential PET-OMat", "program": "The DFT code, with UPET 0.3.1 and ASE 3.30 for the paths", "known_error": "For vacancies in eight pure metals in our tests, plain r²SCAN missed measured barriers by 0.12 eV on average."}, "notes": ["The barrier is the least energy, above the lowest form of one isolated vacancy, at which the hops that were found join into an endless path. The energy to make the vacancy, its binding to other defects, and zero-point motion are left out.", "The supercell has 60 atoms and repeats every 8.7 Å, with the crystal's lattice held. The vacancy is neutral, since the crystal is a metal.", "The potential's own values and the size corrections come from structures that the learned potential PET-OMat relaxed and DFT didn't. The potential was trained on PBE.", "Each energy has its own size correction, for the strain between the defect and its periodic copies, which the potential finds in a cell of 240 atoms.", "PET-OMat takes no spins as input, and learned mostly from parallel ones.", "Fixed settings of the search for hops, unless a run says otherwise: BFGS relaxes the defect's forms to 0.015 eV/Å or for 150 steps, whichever comes first. A band starts with 5 to 9 images between its ends, and has springs of 1 eV/Å² and the improved tangent. FIRE moves it to 0.3 eV/Å or for 25 steps, and then, with its top image climbing and looser limits for the others, to 0.04 eV/Å or for 80 steps. A band that passes a resting place is split there. A top image that hasn't settled is then moved on its own, by BFGS. A hop is given up if its ends relax to other places, if over 0.12 eV/Å is left on its top image, or if an atom jumps over 2.2 Å between images. In a larger cell BFGS relaxes each form and saddle to 0.01 eV/Å or for 110 steps, with a saddle kept from moving along its band. Any band still running 120 minutes into the search is stopped, and so is any relaxation at 180 minutes.", "Fixed settings of DFT's correction of a hop: it takes up to 10 quasi-Newton steps, which start from the potential's force constants and move no atom over 0.2 Å. They end once the next is predicted to change the energy by under 0.02 eV, or 0.06 after the last that is allowed, and that change is added. A saddle whose first forces reach 0.15 eV/Å (rms) is also tested by a step off it, if any step is left.", "The remaining notes are on the crystal's structure and ground state.", "r²SCAN puts the magnetic metals Cr, Fe and Co too low in energy beside many of their compounds, so one that has been made can seem unstable, most of all where that element is among its competing phases.", "r²SCAN can give a metal moments that are too large, or that the real one lacks, and can choose the wrong order."], "caution": "Some of these results are doubtful; see the notes after them.", "values": {"barrier_eV": 0.44, "path_crosses_the_crystal": "along a", "hops_calculated_in_DFT": [{"between": "two B sites", "length_Å": 1.74, "direction": "in the ab plane", "saddle_above_the_lowest_form_eV": 0.44}], "neighbours_of_the_moving_atom": {"at_the_limiting_saddle": "4 Fe at 1.99 Å and 2 B at 2.09 Å", "nearest_other_atom_there": "Al at 2.76 Å", "nearest_Fe_there_had_they_not_moved": "1.96 Å", "nearest_Fe_when_it_is_on_its_lattice_site": "6 at 2.14 Å"}, "size_correction_in_the_barrier_eV": -0.04, "by_the_learned_potential_alone": {"barrier_eV": 0.35, "energies_along_the_limiting_hop_without_size_correction_eV": [0.0, 0.08, 0.28, 0.39, 0.29, 0.09, 0.01], "limiting_hop_bows_by_Å": 0.0}}, "structure": {"cell": {"a": 2.89, "b": 10.939, "c": 2.864}, "sites": [["Fe", "4i", 0, 0.1472, 0], ["Al", "2c", 0.5, 0, 0.5], ["B", "4j", 0, 0.2943, 0.5]], "relaxed_in": "r²SCAN", "starting_structure": "a measured one from the Crystallography Open Database"}, "ground_state": {"method": "r²SCAN", "program": "dft", "energy_above_hull_meV_per_atom": 5, "magnetic_order": "ferromagnetic"}, "notes_on_the_results": {"notes": ["The supercell's net moment is 33.0 μB with the vacancy at rest, and 33.0 at the saddle. Each was started from one pattern of spins, and other states of the spins or orbitals, which weren't searched, could shift the barrier.", "On the potential's vacancy and saddle, r²SCAN found forces of 0.26 eV/Å (rms). Relaxing them in r²SCAN moved atoms by up to 0.07 Å. That took 1 step for the vacancy and 1 step for the saddle.", "By the potential alone, on structures that it relaxed and with its size corrections, joining hops into one network in the ac plane takes 0.87 eV more than its own easiest path.", "No barrier is given for all three directions, since the search in the learned potential failed to reach the saddle of a hop that may decide the barrier.", "In the supercell the potential has 0.39 eV for the saddle that limits its own easiest path, and on the same structures, with no atom moved, a second potential, MACE-MPA-0, has 0.45 eV.", "The search follows a limited number of forms and hops, and can miss a lower path. Of 8 candidate hops, 7 were followed to a saddle, and 1 of those proved to be several hops in a row.", "The remaining notes are on the crystal's structure and ground state.", "The crystal lies 5 meV per atom above another structure of this formula, one from our own calculations in space group Pbam."]}, "run_times": {"this_property": ["The learned potential PET-OMat, relaxations and nudged elastic bands for a vacancy's hops (59 atoms, at least 7 paths, minima and saddles relaxed again with 239 atoms): 32 min on 16 vCPUs (AMD EPYC).", "The learned potential PET-OMat, finite-difference Hessian to precondition DFT's steps, 2 runs (59 atoms): 36 s each on 4 vCPUs (AMD EPYC).", "r²SCAN single point, 5 runs (59 atoms, 96 k-points, spin-polarised): 49 s to 2.9 min each on 16 vCPUs (AMD EPYC), summing to 7.6 min.", "Together these used 11 vCPU-hours."]}}